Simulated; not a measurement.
{"formula": "NaMnBr2Cl", "space_group": "Cmcm", "property": "band gap", "method": {"name": "HSE06, without phonons or spin–orbit coupling", "program": "dft"}, "notes": ["Whether the gap is direct is judged in the zone of the magnetic cell, which is twice as large as the crystal's primitive cell and folds its bands.", "Excitations within a partly filled d shell can absorb light far below this gap.", "The remaining notes are on the crystal's structure and ground state.", "r²SCAN+U+rVV10 can choose the wrong magnetic order, or give one to a crystal that really has none."], "structure": {"cell": {"a": 3.889, "b": 12.908, "c": 9.551}, "sites": [["Na", "4c", 0, 0.2712, 0.25], ["Mn", "4a", 0, 0, 0], ["Br", "8f", 0, 0.3632, 0.5593], ["Cl", "4c", 0, 0.9263, 0.25]], "relaxed_in": "r²SCAN+U+rVV10 (U = 1.7 eV on Mn)", "starting_structure": "a calculated one from the Alexandria database"}, "values": {"band_gap_eV": 4.48, "gap_type": "direct", "least_direct_gap_eV": 4.48, "sizes_of_the_largest_moments_within_atomic_spheres_μB": {"Mn": 4.51}}, "ground_state": {"method": "r²SCAN+U+rVV10", "program": "dft", "energy_above_hull_meV_per_atom": 20, "band_gap_eV": 3.85, "magnetic_order": "antiferromagnetic"}, "notes_on_the_results": {"on_the_method": {"known_error": "We have no test on such salts of divalent manganese, and in our tests on ten ionic halides without moments, to which it gave 4 to 6 eV, HSE06 was 1.1 to 2.6 eV narrower than the measured band gap."}}, "run_times": {"this_property": ["HSE06 single point with band energies (20 atoms, 12 k-points, bands at 6 k-points, spin-polarised): 38 s on 16 vCPUs (Intel Xeon)."]}}